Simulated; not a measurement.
{"formula": "BeSiP2", "space_group": "I-42d", "property": "self-trapping of a carrier as a small polaron", "of": {"carrier": "electron"}, "method": {"name": "r²SCAN supercell at one k-point, searched from several distortions in PBEsol, with the carrier's self-interaction avoided by taking its energy from an orbital of the distorted, neutral cell and its forces from a run with a twentieth of it", "program": "VASP 6.6.1, with our DFT code for the permittivities", "known_error": "In 34 cases in oxides and halides, of which only three were free holes, it agreed with measurement on whether a carrier traps itself."}, "notes": ["A starting distortion around a single atom was calculated for Si and Be, and for no other element.", "The remaining notes are on the crystal's structure and ground state.", "The gap in r²SCAN is typically 20 to 30% too narrow, by our tests."], "structure": {"cell": {"a": 5.117, "c": 10.201}, "sites": [["Be", "4a", 0, 0, 0], ["Si", "4b", 0, 0, 0.5], ["P", "8d", 0.2367, 0.25, 0.125]], "relaxed_in": "r²SCAN", "starting_structure": "a calculated one from the Alexandria database"}, "values": {"trapping_energy_eV": 0.0}, "ground_state": {"method": "r²SCAN", "program": "our DFT code", "energy_above_hull_meV_per_atom": 0, "magnetic_order": "none"}, "notes_on_the_results": {"notes": ["The supercell has 48 atoms, and its images lie 9.6 Å apart. In that cell, at one mean-value k-point, away from Γ, VASP relaxed three starting distortions with PBEsol, in which none bound the electron, and then the likeliest of them with r²SCAN. In r²SCAN, at that k-point, the undistorted cell's lowest empty orbital is 45% on P, 33% on Si and 22% on Be, counting only what lies within spheres about the atoms, which would miss much of it if it is s-like.", "No self-trapped electron was found. From the likeliest starting structure it spread too far to count as localised in both functionals, even when the forces that it exerts on the atoms were artificially increased. So the trapping energy is given as 0. A large polaron, wider than the cell, isn't ruled out."]}, "run_times": {"this_property": ["Our DFT code, r²SCAN single point (8 atoms, 75 k-points): 4 s on 4 vCPUs (Intel Xeon 6975P-C).", "Our DFT code, r²SCAN DFPT Γ-point phonons, permittivity and Born charges with their ground state (8 atoms, 200 k-points, 600-point k-mesh for the density and further k-points of its own for the field's response): 17 s on 16 vCPUs (AMD EPYC)."]}}